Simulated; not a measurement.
{"formula": "KAgYCl6", "space_group": "C2", "property": "band gap", "method": {"name": "HSE06, without phonons or spin–orbit coupling", "program": "dft", "known_error": "We have no test on such magnets, and in our tests on 44 magnetic insulators of 3d metals HSE06 missed the measured gap by 0.7 eV on average."}, "notes": ["Whether the gap is direct is judged in the zone of the magnetic cell, which is twice as large as the crystal's primitive cell and folds its bands.", "The remaining notes are on the crystal's structure and ground state.", "r²SCAN+rVV10 can choose the wrong magnetic order, or give one to a crystal that really has none."], "caution": "The crystal's structure or ground state is in some doubt; see the notes after the results.", "structure": {"cell": {"a": 7.057, "b": 11.213, "c": 6.675, "beta": 94.27}, "sites": [["K", "2a", 0, 0, 0], ["Ag", "2b", 0, 0.3204, 0.5], ["Y", "2b", 0, 0.6658, 0.5], ["Cl", "4c", 0.1253, 0.48, 0.7282], ["Cl", "4c", 0.1796, 0.803, 0.7558], ["Cl", "4c", 0.1846, 0.1671, 0.7002]], "relaxed_in": "r²SCAN+rVV10", "starting_structure": "a calculated one from the Alexandria database"}, "values": {"band_gap_eV": 1.62, "gap_type": "indirect", "least_direct_gap_eV": 1.73, "sizes_of_the_largest_moments_within_atomic_spheres_μB": {"Ag": 0.43, "Cl": 0.13}}, "ground_state": {"method": "r²SCAN+rVV10", "program": "dft", "energy_above_hull_meV_per_atom": 51, "band_gap_eV": 0.65, "magnetic_order": "antiferromagnetic", "kind_of_order_is_decided_in_this_method": false}, "notes_on_the_results": {"notes": ["The remaining notes are on the crystal's structure and ground state.", "The magnetic order is undecided, since the lowest states are too close to rank with confidence.", "The gap depends on the order: in r²SCAN+rVV10 and on the same k-points, another state, with a net moment of 1.0 μB per formula unit, has a gap that is 0.08 eV narrower."]}, "run_times": {"this_property": ["HSE06 single point with band energies (18 atoms, 18 k-points, bands at 6 k-points, spin-polarised): 1.8 min on 16 vCPUs (Intel Xeon)."]}}